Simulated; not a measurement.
{"material": "amorphous Pr₀.₈Be₀.₂O₀.₈₅N₀.₃₇ on GaN", "family": "amorphous insulators on GaN and silicon carbide", "design": {"channel": "GaN", "host": "Pr", "guest": "Be", "share": 0.2, "nitrogen": 0.3}, "what": "one cell of amorphous Pr₀.₈Be₀.₂O₀.₈₅N₀.₃₇", "formula": "Be9Pr36N16O39", "method": "Quenched from the melt with the learned potential PET-MAD, which also gave the vibrations, and relaxed with its cell in r²SCAN (our DFT code). The gap with vibrations is from one snapshot, so its difference from the gap at rest is noisy. A gap is at Γ. It passes over one filled level for every 20 anions, and up to as many empty ones that are spread over fewer than ten atoms. The optical permittivity is from r²SCAN in VASP.", "check_against_measurements": {"summary": "Barriers for holes were compared with 18 photoemission values from three groups, mostly of simple oxides on GaN. A change of insulator within one group's values was 0.63 eV off, against 1.03 eV for predicting no change, but among the metal oxides alone it was hardly better than predicting no change. Barriers for electrons failed the same check (1.6 eV off, no better than no change), and oxynitrides, the interface's own dipole and the other properties are unchecked.", "properties": {"barrier for holes": {"bar": "missed, with an error in a change of 0.63 eV, where 0.5 was allowed and predicting no change gives 1.03", "least_change_taken_as_resolved": "0.65 eV"}}, "failed": {"barrier for electrons": "an error in a change of 1.63 eV, against a bar of 0.50 and 1.60 for predicting no change"}}, "known_limit": "Against 12 measured cases on GaN and SiC, ten of this method's conduction edges were within about 0.8 eV, as often high as low. MgO's was about 3 eV too low, and that of an oxide of Al and Ti 1.5 eV too high. So a change in the barrier for electrons between insulators was no better than predicting none. Where our DFT code holds a lanthanide's 4f shell in the core, it uses pslibrary's PAW files with an added f projector. That projector was set by agreement with VASP, so a repeat in VASP isn't wholly independent.", "caveats": ["The learned potential treated Pr as La. DFT has Pr with its 4f shell in the core, so the edges leave out any 4f levels.", "By our own rule, a cell is partly crystallised if its cations' strongest Bragg peak is over half a perfect crystal's. Glassy ones have 0.15 to 0.4 of it, and some lie between.", "The hybrid's gaps of these glasses can miss those of real films by about 2 eV either way. Silica's is 9.9 eV against a measured 8.9 (Afanas'ev and Stesmans, 2000), and MgO's barriers on GaN are 2.3 eV for holes and 0.1 for electrons, against a measured 1.2 and 2.8 (Supardan and colleagues, 2019)."], "quench_ps": 13.8, "partly_crystallised": false, "density_g_cm3": 5.988, "optical_permittivity_zz": 5.081, "gap_ev": {"r2scan": 2.073, "hse06": 2.786, "dielectric_dependent_pbe0": 3.137, "dielectric_dependent_pbe0_with_vibrations": 2.915}, "cations": {"Be": {"anions_around": 3.0, "median_bond_angstrom": 1.626}, "Pr": {"anions_around": 5.833, "median_bond_angstrom": 2.442}}, "largest_force_left_ev_angstrom": 0.033, "structure_from_learned_potential": {"lattice_angstrom": [[11.927, 0.0, 0.0], [0.0, 11.927, 0.0], [0.0, 0.0, 11.927]], "sites_fractional": [["O", 0.2554, 0.9694, 0.4721], ["Pr", 0.1101, 0.505, 0.0366], ["N", 0.613, 0.1927, 0.4661], ["O", 0.9464, 0.7211, 0.3903], ["Pr", 0.022, 0.3698, 0.5676], ["Pr", 0.4547, 0.2948, 0.5394], ["N", 0.799, 0.9916, 0.5745], ["Pr", 0.5787, 0.0001, 0.4897], ["O", 0.4356, 0.8227, 0.5165], ["O", 0.4139, 0.088, 0.6013], ["Pr", 0.9841, 0.9826, 0.9596], ["N", 0.6762, 0.0229, 0.7837], ["Pr", 0.941, 0.3025, 0.2661], ["O", 0.6709, 0.6847, 0.83], ["N", 0.8916, 0.1234, 0.7898], ["Be", 0.867, 0.4613, 0.0342], ["Pr", 0.865, 0.0532, 0.3883], ["Pr", 0.5735, 0.5039, 0.2611], ["N", 0.354, 0.1649, 0.1002], ["Pr", 0.9626, 0.2802, 0.8913], ["O", 0.0992, 0.5666, 0.6537], ["O", 0.4245, 0.5672, 0.6755], ["Pr", 0.2555, 0.4621, 0.7272], ["Be", 0.6733, 0.7207, 0.7069], ["N", 0.0887, 0.1485, 0.9677], ["O", 0.8857, 0.2358, 0.4659], ["Pr", 0.3474, 0.8682, 0.3357], ["O", 0.545, 0.1286, 0.9825], ["N", 0.2999, 0.5508, 0.9727], ["Pr", 0.9948, 0.9913, 0.6633], ["Pr", 0.2824, 0.8805, 0.9568], ["N", 0.7856, 0.0678, 0.9912], ["Be", 0.7857, 0.0724, 0.8555], ["N", 0.7793, 0.1851, 0.2124], ["N", 0.5979, 0.3108, 0.7138], ["N", 0.3704, 0.0355, 0.8858], ["Pr", 0.796, 0.7754, 0.4989], ["O", 0.0377, 0.9975, 0.4607], ["O", 0.6883, 0.626, 0.6141], ["Pr", 0.5031, 0.1278, 0.7694], ["Pr", 0.1658, 0.1509, 0.1446], ["Be", 0.4148, 0.108, 0.9964], ["Be", 0.7951, 0.1093, 0.1108], ["N", 0.5853, 0.3274, 0.1623], ["O", 0.1158, 0.2339, 0.3274], ["O", 0.8441, 0.3805, 0.6566], ["Pr", 0.0948, 0.7396, 0.772], ["O", 0.9176, 0.8253, 0.7913], ["Pr", 0.6619, 0.2851, 0.9916], ["Pr", 0.4932, 0.1691, 0.2477], ["O", 0.1233, 0.3729, 0.8404], ["O", 0.1626, 0.8075, 0.3707], ["O", 0.139, 0.9557, 0.8167], ["Pr", 0.6318, 0.8116, 0.2349], ["O", 0.7344, 0.8214, 0.0651], ["O", 0.1485, 0.6066, 0.1998], ["O", 0.1113, 0.1648, 0.6488], ["Pr", 0.768, 0.1839, 0.6507], ["Be", 0.7065, 0.3017, 0.227], ["O", 0.3848, 0.4776, 0.2117], ["O", 0.6578, 0.8338, 0.6485], ["O", 0.5124, 0.972, 0.3015], ["Be", 0.7227, 0.9439, 0.6821], ["O", 0.377, 0.3041, 0.7877], ["O", 0.4703, 0.7017, 0.2918], ["Pr", 0.8392, 0.7217, 0.9442], ["O", 0.8041, 0.4249, 0.9282], ["Be", 0.4979, 0.3616, 0.8002], ["Pr", 0.2289, 0.4031, 0.3196], ["O", 0.1913, 0.3585, 0.1325], ["Pr", 0.8835, 0.575, 0.2789], ["O", 0.8906, 0.5818, 0.0737], ["O", 0.2372, 0.3704, 0.544], ["Pr", 0.509, 0.6412, 0.5242], ["Pr", 0.335, 0.6577, 0.1418], ["O", 0.9513, 0.3744, 0.0798], ["N", 0.5371, 0.4358, 0.9066], ["Pr", 0.0657, 0.8099, 0.1988], ["N", 0.7634, 0.4114, 0.2908], ["Pr", 0.3825, 0.3718, 0.0391], ["O", 0.3583, 0.2457, 0.3701], ["O", 0.3003, 0.7643, 0.7978], ["O", 0.5427, 0.4567, 0.4468], ["O", 0.7089, 0.6639, 0.3411], ["O", 0.2536, 0.8466, 0.1555], ["Pr", 0.1084, 0.6526, 0.4743], ["Pr", 0.2129, 0.1595, 0.8216], ["Pr", 0.6159, 0.942, 0.9574], ["Pr", 0.7271, 0.3682, 0.4759], ["O", 0.7292, 0.9028, 0.3695], ["Be", 0.1338, 0.899, 0.4719], ["Pr", 0.2015, 0.1494, 0.48], ["O", 0.0218, 0.9921, 0.1592], ["N", 0.0154, 0.4655, 0.3953], ["O", 0.4598, 0.7838, 0.0084], ["Pr", 0.3126, 0.8982, 0.6494], ["Pr", 0.4567, 0.6352, 0.8688], ["O", 0.0406, 0.7781, 0.9957], ["Pr", 0.7029, 0.4778, 0.7653], ["N", 0.124, 0.8227, 0.5981]]}, "structure_after_r2scan": {"lattice_angstrom": [[12.107, -0.059, 0.199], [-0.059, 11.643, 0.103], [0.199, 0.103, 11.811]], "sites_fractional": [["O", 0.2566, 0.9772, 0.4729], ["Pr", 0.1213, 0.5097, 0.0328], ["N", 0.5957, 0.1953, 0.4401], ["O", 0.9453, 0.7394, 0.3785], ["Pr", 0.0165, 0.3753, 0.5683], ["Pr", 0.4423, 0.2935, 0.5368], ["N", 0.8067, 0.9881, 0.5812], ["Pr", 0.5783, 0.0001, 0.488], ["O", 0.4367, 0.8228, 0.5139], ["O", 0.426, 0.0795, 0.6081], ["Pr", 0.9858, 0.9799, 0.9627], ["N", 0.6761, 0.0165, 0.7902], ["Pr", 0.9398, 0.3152, 0.2575], ["O", 0.6595, 0.6863, 0.8304], ["N", 0.89, 0.1146, 0.8118], ["Be", 0.8764, 0.4816, 0.0385], ["Pr", 0.8752, 0.0564, 0.3869], ["Pr", 0.5737, 0.5009, 0.261], ["N", 0.348, 0.1629, 0.0987], ["Pr", 0.9687, 0.2899, 0.8834], ["O", 0.0904, 0.5623, 0.651], ["O", 0.4301, 0.5614, 0.6692], ["Pr", 0.2554, 0.4664, 0.7118], ["Be", 0.6705, 0.722, 0.7067], ["N", 0.088, 0.1522, 0.9665], ["O", 0.8793, 0.2374, 0.4777], ["Pr", 0.349, 0.8664, 0.3383], ["O", 0.5425, 0.1272, 0.9841], ["N", 0.3078, 0.5503, 0.9731], ["Pr", 0.999, 0.9923, 0.6655], ["Pr", 0.2765, 0.8724, 0.9526], ["N", 0.7774, 0.0305, 0.0078], ["Be", 0.7821, 0.0544, 0.8714], ["N", 0.7923, 0.1805, 0.2157], ["N", 0.6066, 0.3129, 0.6941], ["N", 0.3684, 0.0379, 0.883], ["Pr", 0.802, 0.7852, 0.5046], ["O", 0.0436, 0.0068, 0.463], ["O", 0.7019, 0.627, 0.6182], ["Pr", 0.5107, 0.1289, 0.7723], ["Pr", 0.1611, 0.149, 0.1439], ["Be", 0.4126, 0.1051, 0.9958], ["Be", 0.7921, 0.0949, 0.1176], ["N", 0.5908, 0.3207, 0.1603], ["O", 0.1013, 0.236, 0.3257], ["O", 0.8658, 0.3672, 0.7025], ["Pr", 0.0936, 0.7346, 0.7713], ["O", 0.9186, 0.8176, 0.8112], ["Pr", 0.6625, 0.2883, 0.9894], ["Pr", 0.4826, 0.1694, 0.2484], ["O", 0.1341, 0.3876, 0.8488], ["O", 0.1644, 0.8148, 0.3708], ["O", 0.1446, 0.9618, 0.8036], ["Pr", 0.6328, 0.8159, 0.2479], ["O", 0.7022, 0.7832, 0.0713], ["O", 0.1712, 0.5996, 0.2114], ["O", 0.1001, 0.1803, 0.6528], ["Pr", 0.7836, 0.1806, 0.6678], ["Be", 0.7093, 0.2928, 0.2271], ["O", 0.3905, 0.4685, 0.2079], ["O", 0.6479, 0.8347, 0.6431], ["O", 0.5129, 0.9732, 0.3], ["Be", 0.7188, 0.942, 0.6828], ["O", 0.3824, 0.3069, 0.7547], ["O", 0.4734, 0.6984, 0.2933], ["Pr", 0.8175, 0.703, 0.9452], ["O", 0.8013, 0.4816, 0.9369], ["Be", 0.5022, 0.3639, 0.779], ["Pr", 0.2241, 0.4104, 0.3119], ["O", 0.1838, 0.3567, 0.1306], ["Pr", 0.8673, 0.5837, 0.2886], ["O", 0.9144, 0.5976, 0.0904], ["O", 0.2275, 0.3778, 0.5338], ["Pr", 0.5279, 0.6459, 0.5191], ["Pr", 0.348, 0.6578, 0.1389], ["O", 0.9474, 0.3781, 0.0642], ["N", 0.5394, 0.4227, 0.8965], ["Pr", 0.0797, 0.8014, 0.1951], ["N", 0.7575, 0.4109, 0.2877], ["Pr", 0.3843, 0.3692, 0.037], ["O", 0.346, 0.244, 0.3708], ["O", 0.2946, 0.7538, 0.7891], ["O", 0.5362, 0.4564, 0.4456], ["O", 0.6975, 0.667, 0.3655], ["O", 0.2665, 0.845, 0.1566], ["Pr", 0.0946, 0.6571, 0.4686], ["Pr", 0.2152, 0.1577, 0.8202], ["Pr", 0.6022, 0.928, 0.9622], ["Pr", 0.7099, 0.3472, 0.4729], ["O", 0.7339, 0.9135, 0.3736], ["Be", 0.1359, 0.9047, 0.4722], ["Pr", 0.1882, 0.1571, 0.4755], ["O", 0.0223, 0.9856, 0.162], ["N", 0.0014, 0.4777, 0.3932], ["O", 0.4517, 0.7818, 0.9944], ["Pr", 0.3122, 0.9025, 0.6481], ["Pr", 0.4522, 0.633, 0.8575], ["O", 0.0885, 0.7861, 0.99], ["Pr", 0.7093, 0.4777, 0.7621], ["N", 0.1152, 0.8258, 0.5975]]}, "run_times": ["r²SCAN and HSE06 on the channel's crystal in our DFT code (4 atoms): 11 s on 16 vCPUs (Intel Xeon).", "melt, quench and vibrations of the glass with PET-MAD, 6 runs (100 atoms): 1,668 to 1,767 s each on 4 vCPUs (AMD EPYC).", "r²SCAN relaxation of the glass in our DFT code, 6 runs (100 atoms): 410 to 947 s each on 16 vCPUs (AMD EPYC, Intel Xeon).", "levels of the glass in our DFT code, once with HSE06 and twice with dielectric-dependent PBE0, 6 runs (100 atoms): 228 to 587 s each on 16 vCPUs (AMD EPYC, Intel Xeon).", "melt and quench of the insulator on the channel with PET-MAD, 10 runs (287 atoms): 1,075 to 1,785 s each on 16 vCPUs (AMD EPYC).", "r²SCAN relaxation of the stack in our DFT code, 10 runs (377 atoms): 597 to 1,697 s each on 16 vCPUs (AMD EPYC, Intel Xeon)."]}